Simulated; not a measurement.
{"formula": "C4H12AuN", "space_group": "P4/nmm", "property": "effective masses", "method": {"name": "r²SCAN+rVV10 without spin–orbit coupling or phonons, as the bare bands' conductivity masses, averaged over each edge's carriers at 300 K", "program": "The DFT code and BoltzTraP2 26.3.1", "known_error": "We have no test on crystals of molecules, whose masses depend strongly on the functional, and whose real carriers often hop as small polarons."}, "notes": ["A carrier's mass is the harmonic mean over directions.", "The distance to the next band is the least at one k-point, among the states within 0.1 eV of the edge.", "Spin–orbit coupling on its heavy atoms can change the masses markedly.", "The remaining notes are on the crystal's structure and ground state.", "In a crystal of molecules, the gap in r²SCAN+rVV10 was typically 35 to 45% narrower than by G₀W₀ in our tests.", "With spin–orbit coupling a gap in r²SCAN+rVV10 is usually too narrow, so it needn't be nearer the real one than the gap without."], "caution": "Some of these results are doubtful; see the notes after them.", "structure": {"origin_choice": 2, "cell": {"a": 7.489, "c": 5.351}, "sites": [["N", "2a", 0.75, 0.25, 0], ["H", "8i", 0.25, 0.0297, 0.0411], ["H", "16k", 0.0918, 0.63, 0.7223], ["Au", "2c", 0.25, 0.25, 0.638], ["C", "8i", 0.25, 0.5879, 0.1623]], "relaxed_in": "r²SCAN+rVV10", "starting_structure": "a measured one from the Crystallography Open Database"}, "values": {"electron_mass_mₑ": 1.2, "electron_masses_by_direction_mₑ": {"in the ab plane": 1.2, "along c": 1.2}, "electron_density_of_states_mass_mₑ": 2.3, "effective_density_of_conduction_states_at_300_K_per_cm3": 8.9e+19, "conduction_bottom_at": "M", "distance_to_the_next_conduction_band_eV": 0.0, "hole_mass_mₑ": 2.1, "hole_masses_by_direction_mₑ": {"in the ab plane": 2.3, "along c": 1.8}, "hole_density_of_states_mass_mₑ": 2.2, "effective_density_of_valence_states_at_300_K_per_cm3": 8.1e+19, "valence_top_at": "Z", "distance_to_the_next_valence_band_eV": 0.0}, "ground_state": {"method": "r²SCAN+rVV10", "program": "dft", "energy_above_hull_meV_per_atom": 198, "magnetic_order": "none"}, "notes_on_the_results": {"notes": ["Two bands meet at the conduction bottom, to within 5 meV.", "With spin–orbit coupling the conduction bottom is at Z, so the electrons' masses may differ from these."]}, "run_times": {"this_property": ["r²SCAN+rVV10 single point with band energies, 6 runs (36 atoms, 45 k-points): from 6 s (bands at 27 k-points) to 31 s (bands at 320 k-points) on 16 vCPUs, summing to 82 s.", "BoltzTraP2, band interpolation and Boltzmann transport (36 atoms, 6 bands, 554 irreducible k-points): 9 s on 4 vCPUs (AMD EPYC).", "Together these used 22 vCPU-minutes."]}}